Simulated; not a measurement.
{"formula": "Ho2Ni12As7", "space_group": "P-6", "property": "relaxed structure and formation energy", "method": {"name": "r²SCAN", "program": "our DFT code", "known_error": "On compounds of trivalent lanthanides with 4f in the core in our tests, it missed measured volumes by 1.5% and five formation enthalpies by 0.1 eV per atom on average. Its competing phases and elements may have used any of our builds. Put on one zero, their energies agreed within 0.13 meV per atom in nine of ten, but about one magnetic run in fifty ended in another state."}, "notes": ["A learned potential took the relaxation's first steps, and DFT finished it. No distortion of lower symmetry was looked for, except any that an order of spins or orbitals brings, so the crystal may be unstable against one.", "The hull is built from a list of measured and predicted phases of these elements, in the same method. Most of those were relaxed by a learned potential and then loosely by DFT, which in a few left the potential's cell as it was.", "The states at the Fermi level are averaged over about 0.1 eV.", "A label such as Ho1 counts that element's sites, in the structure's order.", "Our list of phases has no other structure of this formula, so none was compared.", "Ho is calculated as trivalent, with its 4f electrons held in the core, so their moment and levels are left out. Its PAW file is pslibrary's, regenerated with an added f projector that was set by agreement with VASP.", "Holding 4f in the core leaves false steps in formation energy from one lanthanide to the next. The energy above the hull mostly cancels these steps. A frozen 4f shell overstates the lanthanides' contraction."], "structure": {"cell": {"a": 9.278, "c": 3.795}, "sites": [["Ho", "1a", 0, 0, 0], ["Ho", "1d", "1/3", "2/3", 0.5], ["Ni", "3j", 0.1037, 0.3917, 0], ["Ni", "3j", 0.3873, 0.2054, 0], ["Ni", "3k", 0.0437, 0.76, 0.5], ["Ni", "3k", 0.5516, 0.1225, 0.5], ["As", "1e", "2/3", "1/3", 0], ["As", "3j", 0.0719, 0.6226, 0], ["As", "3k", 0.2599, 0.0357, 0.5]], "relaxed_in": "r²SCAN", "before_relaxation": {"source": "a calculated one from the Materials Project", "space_group": "P-6", "cell": {"a": 9.373, "c": 3.838}, "sites": [["Ho", "1a", 0, 0, 0], ["Ho", "1d", "1/3", "2/3", 0.5], ["Ni", "3j", 0.1021, 0.3868, 0], ["Ni", "3j", 0.3898, 0.2081, 0], ["Ni", "3k", 0.0465, 0.7595, 0.5], ["Ni", "3k", 0.5516, 0.1222, 0.5], ["As", "1e", "2/3", "1/3", 0], ["As", "3j", 0.073, 0.6215, 0], ["As", "3k", 0.2603, 0.0388, 0.5]]}}, "values": {"formation_energy_eV_per_atom": -0.559, "energy_above_hull_meV_per_atom": 0, "band_gap_eV": 0.0, "states_at_fermi_level_per_eV_per_atom": 0.52, "unenhanced_sommerfeld_coefficient_mJ_per_K2_per_mol_of_atoms": 1.22, "density_g_per_cm3": 9.15, "volume_Å3_per_atom": 13.47, "magnetic_order_without_4f_moments": "none", "dimensions_of_bonding": 3, "is_polar": false, "nearest_neighbours_Å": {"Ni–As": 2.25, "Ho–As": 2.94}, "neighbours": {"Ho1": "6 As at 2.95 Å and 12 Ni (6 at 3.10, 3 at 3.11 and 3 at 3.26 Å) [HoAs₆ trigonal prism; 3 more As at 3.88 Å]", "Ho2": "6 As at 2.94 Å and 9 Ni (6 at 3.04 and 3 at 3.21 Å) [HoAs₆ trigonal prism; 3 more As at 3.81 Å]", "Ni1 and Ni3": "4 As at 2.30 to 2.40 Å, 5 Ni at 2.54 to 2.98 Å and 3 Ho at 3.04 to 3.26 Å [NiAs₄ tetrahedron, angles 106 to 115°]", "Ni2": "4 As (1 at 2.25, 1 at 2.31 and 2 at 2.37 Å), 7 Ni at 2.54 to 2.78 Å and 1 Ho at 3.11 Å [NiAs₄ tetrahedron, angles 95 to 114°]", "Ni4": "5 As (1 at 2.41, 2 at 2.55 and 2 at 2.62 Å) and 9 Ni at 2.66 to 2.98 Å", "As1": "9 Ni (3 at 2.25 and 6 at 2.55 Å)", "As2": "7 Ni at 2.30 to 2.62 Å and 2 Ho at 2.94 Å", "As3": "7 Ni at 2.33 to 2.41 Å and 2 Ho at 2.95 Å"}, "shortest_distances_of_other_pairs_Å": {"Ho–Ho": 3.79}, "lowest_mixture_of_other_formulas": [{"formula": "Ho6Ni20As13", "space_group": "P-6", "share_of_atoms": 0.619, "formation_energy_eV_per_atom": -0.738, "structure_is_by_analogy": true}, {"formula": "Ni12As5", "space_group": "I4/m", "share_of_atoms": 0.263, "formation_energy_eV_per_atom": -0.224, "structure_is_by_analogy": true}, {"formula": "Ni11As8", "space_group": "P4_12_12", "share_of_atoms": 0.118, "formation_energy_eV_per_atom": -0.309, "structure_is_from": "the Materials Project"}], "energy_above_that_mixture_meV_per_atom": -7}, "notes_on_the_results": {"notes": ["Through its 6 As, each Ho shares faces with 2 Ho, edges with 12 Ni, and corners with 18 Ni. Through their 4 As, Ni1 and Ni3 each share edges with 3 Ho and 5 Ni, and corners with 2 Ho and 14 Ni (Ni–As–Ni 106 to 148°). Through its 4 As, Ni2 shares edges with 1 Ho and 7 Ni, and corners with 4 Ho and 12 Ni (Ni–As–Ni 106 to 148°). Through its 5 As, Ni4 shares edges with 1 Ho and 11 Ni, and corners with 4 Ho and 12 Ni (Ni–As–Ni 107 to 141°).", "The formation energy is relative to hcp Ho (taken without spin, though weak 5d moments would lower that metal by about 20 meV per atom in r²SCAN with 4f frozen), ferromagnetic fcc Ni and black As (not its usual form).", "The relaxed crystal is itself among the listed phases, one from the Materials Project, and the Materials Project or the COD lists a sample in its space group.", "No lower state came from starting with parallel or opposed spins."]}, "run_times": {"relaxation_and_ground_state": ["The learned potential PET-OMat, first guess at the structure, which DFT may not use (21 atoms): 8 s on 4 vCPUs (AMD EPYC).", "Our DFT code, r²SCAN single point, 3 runs (21 atoms): from 17 s (144 k-points, light settings) to 51 s (54 k-points, spin-polarised) on 4 vCPUs, summing to 91 s.", "Our DFT code, r²SCAN single point, 13 runs: from 13 s (21 atoms, 144 k-points, spin-polarised, light settings) to 65 s (42 atoms, 80 k-points, spin-polarised, light settings) on 16 vCPUs, summing to 5.6 min.", "Our DFT code, r²SCAN relaxation (21 atoms, 160 k-points, 5 steps): 43 s on 16 vCPUs (AMD EPYC).", "Our DFT code, r²SCAN single point with band energies (21 atoms, 275 k-points, bands at 113 k-points): 45 s on 16 vCPUs (AMD EPYC).", "Together these used 2.0 vCPU-hours."]}}